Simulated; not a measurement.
{"formula": "FePdAgAu", "space_group": "P4mm", "property": "Mössbauer parameters", "of": {"nucleus": "197Au"}, "method": {"name": "r²SCAN", "program": "dft", "known_error": "Those of linear gold(I) were 11 to 38% too small, and those of square-planar gold(III) up to 1.9 mm/s off, most of all where the measured one is near zero. These runs use the DFT code's usual PAW data, as the ground state did."}, "notes": ["The hyperfine field rests on the calculated magnetic order, leaves out its orbital and dipolar parts, which can be as large, and isn't given as a value. It has hardly been tested at this nucleus, and may be several times off.", "Spin–orbit coupling is left out, which can move the gradients at and beside Au. In our tests it moved some heavy elements' by next to nothing, and Bi's in Bi₂Se₃ by over half.", "The gradients are those of the magnetic state, whose order, uneven filling of the orbitals or slight distortion can give a site a gradient or an asymmetry that the structure's symmetry forbids.", "The remaining notes are on the crystal's structure and ground state.", "r²SCAN puts the magnetic metals Cr, Fe and Co too low in energy beside many of their compounds, so one that has been made can seem unstable, most of all where that element is among its competing phases.", "r²SCAN can give a metal moments that are too large, or that the real one lacks, and can choose the wrong order."], "structure": {"cell": {"a": 2.824, "c": 7.806}, "sites": [["Fe", "1a", 0, 0, 0], ["Pd", "1b", 0.5, 0.5, 0.2182], ["Ag", "1a", 0, 0, 0.4812], ["Au", "1b", 0.5, 0.5, 0.759]], "relaxed_in": "r²SCAN", "starting_structure": "a calculated one from the Alexandria database"}, "values": {"sites": {"Au": {"isomer_shift_mm_per_s": null, "quadrupole_splitting_mm_per_s": 0.48, "Vzz_1e21_V_per_m2": 4.5, "asymmetry": 0, "Vzz_axis": "along c", "contact_hyperfine_field_T": null}}}, "ground_state": {"method": "r²SCAN", "program": "dft", "energy_above_hull_meV_per_atom": 60, "magnetic_order": "ferromagnetic"}, "notes_on_the_results": {"notes": ["The parameters are for atoms at rest. Velocities are for the γ ray of 77.3 keV. The splitting has the sign of eQVzz, for the ground level's tabulated quadrupole moment Q of +547 mb (Stone, IAEA, INDC(NDS)-0833, 2021).", "At Au the isomer shift comes out as +1.92 mm/s.", "At Au the calculation gives a contact hyperfine field of −115.6 T, counted as positive along the crystal's net spin moment.", "By Löwdin's projections in the DFT code, Au's d orbitals hold 9.72 electrons, and dxy + dx²−y² − (dxz + dyz)/2 − dz² is 0.00, with z along the axis of Vzz. These counts move charge from anions to cations, so they compare only between sites with like neighbours, and to about 0.03 electron. A positive imbalance makes Vzz more positive, but uneven p orbitals, which aren't counted, often outweigh it.", "The isomer shift is against a source in Pt, from the density at the nucleus by a straight line that is fitted to the measured shifts of 12 sites. It misses those by nearly a fifth of their range, so the shift isn't given as a value."]}, "run_times": {"this_property": ["r²SCAN single point with electric field gradients (4 atoms, 15,680 k-points, spin-polarised): 2.0 min on 16 vCPUs (Intel Xeon).", "r²SCAN single point with electric field gradients on a coarser k-mesh as a check (4 atoms, 6,174 k-points, spin-polarised): 2.9 min on 4 vCPUs (Intel Xeon).", "r²SCAN single point (4 atoms, 4,624 k-points, spin-polarised): 64 s on 16 vCPUs (AMD EPYC).", "Together these used 61 vCPU-minutes."]}}